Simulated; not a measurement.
{"formula": "ScAu3Al", "space_group": "C2/m", "property": "orbital make-up of the electronic states", "method": {"name": "r²SCAN, with Löwdin's projections of the states", "program": "our DFT code", "known_error": "In our tests on 61 crystals, our DFT code and VASP agreed within 0.05 eV on a centre and 1 point on a share nine times in ten, but another choice of orbitals often changes a share by 10 to 60% of itself, and typically moves a centre by 0.1 eV, or by 0.3 for an early metal's d and 0.7 for a metal's p."}, "notes": ["Our DFT code projects the states on free atoms' orbitals, made orthogonal by Löwdin's method, and our own script averages over energy, so counts and shares are approximate.", "A shell's centre is the mean energy of the middle 80% of its filled states, over all its element's atoms, and its marks are the means around their 10% and 90% points. Its count includes its share of the bonds, so a formally empty shell has one too.", "Energies are from the Fermi level, and states are counted down to −12 eV, or −17 for Sc 3d and Al 3p. A shell may have gaps between its marks, so its centre is a mean and needn't be a level. Weight in a distant band can pull a mark far out, and the centre too.", "Densities of states are of both spins, and are converged to about 5%, except beside narrow peaks and in dips. Those at the Fermi level are averaged over about 0.1 eV, so beside a steep edge they take in its tail.", "The rest of the states lies in shells that aren't named, such as most elements' outer s, or in no orbital, as between the atoms. Most metals' empty p shells aren't projected on, so their neighbours' counts and shares take in part of that weight.", "The d shell of Sc is wide enough to take in part of the neighbours' states, so its weight in the filled states and at the Fermi level can be too high.", "These states are calculated without spin–orbit coupling, which would split Au 5d."], "values": {"filled_shells": {"Sc 3d": {"electrons_per_atom": 2.0, "centre_eV": -2.84, "lower_mark_eV": -6.7, "upper_mark_eV": -0.4}, "Au 5d": {"electrons_per_atom": 9.6, "centre_eV": -5.32, "lower_mark_eV": -6.8, "upper_mark_eV": -3.7}, "Al 3p": {"electrons_per_atom": 2.6, "centre_eV": -3.98, "lower_mark_eV": -7.5, "upper_mark_eV": -0.8}}, "states_at_the_fermi_level_per_eV_per_atom": 0.23, "mean_states_per_eV_per_atom_in_ranges_from_the_fermi_level": {"−1.5 to 0 eV": 0.33, "−0.3 to 0 eV": 0.25, "0 to 0.3 eV": 0.22, "0 to 1.5 eV": 0.37}, "shares_at_the_fermi_level_percent": {"Sc 3d": 37, "Al 3p": 19, "Au 5d": 12, "the rest": 33}, "states_at_the_fermi_level_per_eV_per_atom_of_its_element": {"Sc 3d": 0.42, "Au 5d": 0.045, "Al 3p": 0.22}}, "structure": {"cell": {"a": 14.559, "b": 4.877, "c": 4.92, "beta": 92.31}, "sites": [["Sc", "4i", 0.1496, 0, 0.2721], ["Au", "4i", 0.0536, 0, 0.7584], ["Au", "4i", 0.2506, 0, 0.7915], ["Au", "4i", 0.4477, 0, 0.7458], ["Al", "4i", 0.361, 0, 0.2518]], "relaxed_in": "r²SCAN", "starting_structure": "a calculated one from the Alexandria database"}, "ground_state": {"method": "r²SCAN", "program": "our DFT code", "energy_above_hull_meV_per_atom": 33, "magnetic_order": "none"}, "notes_on_the_results": {"notes": ["Within 1.5 eV of the Fermi level the density of states, per eV and atom and averaged over about 0.1 eV, is highest (0.53) at the upper end of that range. Within 1.5 eV of the Fermi level it is lowest (0.22) at +0.15 eV."]}, "run_times": {"this_property": ["Our DFT code, r²SCAN single point with density of states (10 atoms, 448 k-points, 14×14×14 k-mesh for the density of states): 49 s on 16 vCPUs (AMD EPYC)."]}}